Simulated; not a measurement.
{"material": "amorphous Hf₇₀Sr₃₀ oxide", "nominal_atomic_percent": {"Hf": 25.93, "O": 62.96, "Sr": 11.11}, "how_its_cells_were_made": "The learned potential PET-MAD-S 1.6 cooled 6 melts of about 100 atoms (starting temperature 4400 to 4500 K) at 96 to 99 K/ps, with its pressure corrected to DFT's, to 45% of their starting temperature, and then to 300 K in a few ps. VASP, in r²SCAN+rVV10 without spin, then relaxed each glass's atoms and volume at 0 K. Springs kept the hot anions from pairing. So fast a quench leaves more disorder than a real glass has, and the composition may really crystallise or unmix.", "cell": "Number 1 of 6. One cell's values scatter about the glass's.", "atoms_in_the_cell": {"Hf": 26, "O": 63, "Sr": 11}, "structure": {"method": "A learned potential's quench, last relaxed in r²SCAN+rVV10 by our DFT code.", "cubic_cell_side_angstrom": 11.216, "positions_angstrom": {"Hf": [[2.38, 8.89, 3.14], [1.6, 10.94, 8.61], [6.9, 1.27, 7.42], [8.06, 5.66, 3.58], [7.62, 3.26, 1.32], [8.38, 0.13, 1.4], [10.7, 3.75, 1.23], [3.19, 4.03, 2.27], [2.08, 3.06, 10.41], [2.73, 6.15, 5.58], [3.68, 2.13, 7.84], [0.03, 5.48, 3.73], [3.29, 9.0, 0.19], [6.48, 6.7, 6.6], [10.0, 1.91, 9.89], [9.28, 2.63, 4.03], [6.68, 8.59, 10.94], [8.76, 4.15, 6.81], [5.21, 9.71, 8.37], [7.66, 9.6, 5.79], [1.6, 7.98, 8.86], [5.43, 6.03, 1.11], [10.83, 10.25, 3.91], [1.67, 6.16, 0.19], [0.69, 4.54, 7.75], [6.17, 8.83, 3.05]], "O": [[5.88, 10.47, 6.56], [9.65, 6.81, 3.83], [7.22, 5.18, 7.85], [7.39, 10.25, 3.88], [0.4, 8.43, 3.5], [4.61, 5.7, 6.08], [2.19, 7.72, 1.48], [1.46, 4.16, 0.86], [1.96, 6.52, 7.5], [9.25, 1.99, 2.08], [3.61, 5.41, 0.58], [0.21, 2.06, 0.24], [8.98, 0.34, 10.79], [8.57, 7.97, 10.84], [3.15, 9.6, 8.01], [6.82, 1.45, 1.16], [6.5, 4.48, 0.33], [9.58, 4.48, 4.75], [10.93, 0.39, 8.9], [8.13, 2.31, 5.75], [1.76, 9.7, 10.21], [7.13, 9.76, 1.35], [3.05, 7.37, 10.16], [2.2, 5.34, 3.64], [5.26, 2.2, 6.6], [2.29, 0.82, 6.94], [8.21, 11.0, 7.25], [5.4, 0.77, 8.68], [8.14, 7.95, 6.93], [3.94, 3.27, 9.44], [0.02, 3.45, 3.17], [6.55, 7.95, 4.9], [4.82, 9.85, 10.44], [5.01, 8.11, 1.24], [7.43, 3.49, 3.33], [0.08, 5.85, 1.63], [6.06, 6.75, 10.47], [0.35, 7.24, 10.24], [6.95, 6.89, 2.4], [8.47, 2.41, 8.35], [5.31, 7.78, 7.82], [0.4, 9.22, 7.82], [2.49, 3.65, 7.02], [10.74, 3.2, 6.64], [7.01, 9.53, 9.25], [4.96, 4.79, 2.71], [9.73, 9.74, 5.45], [3.22, 2.6, 3.62], [0.68, 5.53, 5.64], [9.16, 3.48, 11.02], [10.57, 1.07, 4.36], [7.34, 5.22, 5.4], [2.78, 10.27, 1.6], [9.03, 4.79, 1.98], [2.7, 7.97, 4.99], [2.58, 1.19, 9.55], [0.33, 3.06, 9.14], [4.39, 9.41, 3.57], [10.02, 5.43, 7.81], [3.21, 2.45, 0.86], [1.81, 4.96, 9.63], [1.61, 10.67, 4.03], [10.04, 10.38, 2.11]], "Sr": [[8.28, 5.68, 9.94], [5.45, 3.62, 4.76], [1.45, 2.43, 5.17], [10.48, 7.55, 6.26], [10.18, 0.84, 6.71], [3.57, 10.34, 5.63], [4.87, 1.1, 11.02], [4.31, 5.65, 8.95], [10.15, 7.95, 1.42], [1.63, 1.01, 2.02], [9.38, 9.56, 9.12]]}}, "density": {"method": "The volume that VASP's r²SCAN+rVV10 gave after the learned potential's quench.", "known_error": "It was 4% from the measured density (root mean square) in 45 oxide glasses and dense films.", "g_per_cm3": 7.78}, "thermal_conductivity": {"method": "Calculated by the harmonic theory of Allen and Feldman, in r²SCAN+rVV10 without spin, by our plane-wave PAW DFT code. That relaxed the cell's atoms again at its volume, to 0.003 eV/Å, and found its force constants by perturbation theory, at 500 eV and Γ. They were interpolated to 4×4×4 wavevectors, with the long-ranged forces of the Born charges. A mode's diffusivity sums its couplings to the others by the heat flux, and we gave that sum's delta function a Gaussian's standard deviation of 1 meV, which is four spacings of the lower half of the modes. The modes have Bose–Einstein statistics, and the structure is frozen at every temperature. Anharmonicity, the long free paths of sound waves, any electrons' heat and a film's interfaces are left out.", "known_error": "It usually reads low, and it failed its check on films. For about 55 bulk oxide glasses at room temperature, it gave a median 0.8 of the measured value, and 0.65 to 1.1 for eight in ten. About a quarter of those were measured as diffusivities, which we multiplied by our own heat capacities. For 19 oxide and nitride films the median was 0.8 too, but that range was 0.5 to 1.6, and it predicted the changes between one laboratory's films no better than assuming none. In–Zn and In–Ga–Zn oxides read 0.45 to 0.75, and no oxide of Hf or Zr could be checked. Other temperatures are nearly unchecked, and the cold values can be much lower still, as Si₃N₄'s was at 100 K.", "at_300_k_w_per_m_k": 0.719, "along_x_y_and_z_at_300_k_w_per_m_k": [0.702, 0.672, 0.783], "by_temperature_w_per_m_k": {"100 K": 0.372, "150 K": 0.504, "200 K": 0.601, "250 K": 0.67, "300 K": 0.719, "400 K": 0.78, "500 K": 0.813, "600 K": 0.833}}, "dielectric_response": {"method": "Perturbation theory in r²SCAN+rVV10 by our DFT code, on a shifted 2×2×2 mesh, with the ions' part from the harmonic modes at Γ. One soft mode can dominate that part in a cell.", "known_error": "These weren't themselves checked against measurements. In 356 oxide cells both constants were a median 2% above those of a method in VASP, whose static constant erred by about 25% against measured oxides. That one was 1.6 to 1.8 times too high for five of nine films with much La or Zr, and only 0.4 to 0.6 of the four highest measured constants, those of Nb₂O₅, SrTa₂O₆, LaLuO₃ and a bismuth borate.", "electronic_dielectric_constant": 3.85, "static_dielectric_constant": 16.4, "mean_born_charges_e": {"Hf": 4.68, "O": -2.38, "Sr": 2.58}}, "run_times": ["r²SCAN+rVV10 relaxation, perturbation theory with a field and Allen–Feldman sums in our DFT code (100 atoms): 875 s on 16 vCPUs (AMD EPYC)."]}